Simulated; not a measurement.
{"formula": "Ba3MgNb2O9", "space_group": "P-3m1", "property": "point defect", "of": {"defect": "Nb on Mg's site"}, "method": {"name": "HSE06 supercell at one k-point, with the atoms held where r²SCAN left them after a search in PBEsol, and corrected for its size", "program": "VASP 6.6.1, with our DFT code for the band gap and the permittivities, and pydefect 0.10.1 for the correction", "known_error": "This sort of defect wasn't checked systematically, but donors' levels deeper than 0.1 eV were 0.3 eV from measured ones on average, and anion vacancies' 0.5 eV."}, "notes": ["Charges from +3 to −3 were calculated, in a supercell of 90 atoms whose images lie 10.0 Å apart. There, at one mean-value k-point, away from Γ, VASP relaxed 22 defect structures with PBEsol, and then, with r²SCAN, the best at each charge that the defect held. A relaxation stops, often at its first step in the second functional, once it is predicted to gain under 4 meV more in the first or 8 meV in the second, and that gain is counted. One that runs out of steps may have up to 50 meV left. The size correction (after Kumagai and Oba) uses a static permittivity of 27 to 45 by axis.", "Each charge's spin was chosen in PBEsol, at a k-point that splits degenerate levels, so a higher one may be the true one. Only the nearest neighbours are listed, so longer bonds may be left out.", "In such a compound of Nb, HSE06's gap may be too wide as well as too narrow, and the levels' depths err with it.", "The remaining notes are on the crystal's structure and ground state.", "In a wide-gap oxide of Ti, V, Nb, Ta, Mo or W, the gap in r²SCAN is typically 0 to 15% below the measured edge of absorption, by our tests."], "caution": "Some of these results are doubtful; see the notes after them.", "structure": {"cell": {"a": 5.785, "c": 7.1}, "sites": [["Ba", "1a", 0, 0, 0], ["Ba", "2d", "1/3", "2/3", 0.3331], ["Mg", "1b", 0, 0, 0.5], ["Nb", "2d", "1/3", "2/3", 0.8212], ["O", "3e", 0.5, 0, 0], ["O", "6i", 0.1718, 0.8282, 0.6745]], "relaxed_in": "r²SCAN", "starting_structure": "a measured one from the Crystallography Open Database"}, "values": {"host_band_gap_eV": 4.27, "stable_charges": null, "transition_levels": [{"charges": "+3/+2", "above_valence_band_eV": 3.67, "below_conduction_band_eV": 0.6}, {"charges": "+2/0", "above_valence_band_eV": 3.8, "below_conduction_band_eV": 0.47}]}, "ground_state": {"method": "r²SCAN", "program": "our DFT code", "energy_above_hull_meV_per_atom": 0, "magnetic_order": "none"}, "notes_on_the_results": {"notes": ["VASP then ran HSE06 on eight of the defect's structures and on the perfect cell, with the atoms held. Those are the states that were stable in r²SCAN or might become so, and the hybrid hasn't tested any other charge. The valence-band top is the perfect cell's highest level, moved by r²SCAN's step from its k-point to the true top, and the gap of 4.3 eV is HSE06's by our DFT code.", "A carrier is widely spread in the hybrid. In so small a cell its exchange with itself and the size correction then make its level too deep, so that isn't settled.", "A charge of −2 or −3 isn't counted, since its last carriers are probably the band's own, which only so small a cell holds near the defect.", "As the Fermi level rises through the gap, the defect's charge seems to go from +3 to +2, then 0, then −2, then −3. (+3/+2) lies 3.67 eV above the valence-band top and 0.60 eV below the conduction-band bottom. (+2/0) lies 3.80 eV above the valence-band top and 0.47 eV below the conduction-band bottom. It takes more than one electron at once, but there the charge +1 lies 0.01 eV higher, so near that a negative U isn't shown. (0/−2) isn't settled, and came out 4.06 eV above the valence-band top and 0.21 eV below the conduction-band bottom. It takes more than one electron at once, but there the charge −1 lies 0.02 eV higher, so near that a negative U isn't shown. (−2/−3) isn't settled, and came out 4.15 eV above the valence-band top and 0.13 eV below the conduction-band bottom.", "Counting from the valence-band top, the study from r²SCAN's energies, in the same gap, has (+3/0) at 3.67 eV.", "At a charge of +3, it has 6 O at 2.01 Å, where Mg had 6 O at 2.12 Å. At a charge of +2, with one unpaired electron and 60% of the atoms' spin on one Nb, it has 6 O at 2.00 to 2.07 Å, where Mg had 6 O at 2.12 Å. At a charge of 0, with three unpaired electrons and 35% of the atoms' spin on one Nb, it has 6 O at 2.06 Å, where Mg had 6 O at 2.12 Å. At a charge of −2, with one unpaired electron and 44% of the atoms' spin on two Nb, it has 6 O at 2.06 Å, where Mg had 6 O at 2.12 Å. At a charge of −3, it has 6 O at 2.06 Å, where Mg had 6 O at 2.12 Å.", "At a charge of −2 and −3 a carrier has a wide orbital, which in so small a cell gains up to 0.11 eV too much by exchange with itself, so it may be bound that much less.", "Where Nb has a partly filled d or f shell, its levels are less sure, since its structures and spins are r²SCAN's, and a hybrid too can misplace such a shell. That near the conduction-band bottom, and at so high a charge, (0/−2) and (−2/−3) may not lie in the gap at all, given the error of the correction for the cell's size."]}, "run_times": {"this_property": ["Our DFT code, r²SCAN single point (15 atoms, 4×4×4 k-mesh): 8 s on 4 vCPUs (AMD EPYC).", "Our DFT code, HSE06 single point with band energies (15 atoms, 36 k-points, bands at 2 k-points): 39 s on 16 vCPUs (AMD EPYC).", "Our DFT code, r²SCAN single point with band energies (15 atoms, 100 k-points, bands at 4 k-points): 9 s on 4 vCPUs (AMD EPYC).", "Our DFT code, r²SCAN DFPT Γ-point phonons, permittivity and Born charges with their ground state (15 atoms, 4×4×4 k-mesh, further k-points of its own for the field's response): 44 s on 16 vCPUs (Intel Xeon).", "pydefect, finite-size charge corrections, 36 runs: 2 to 4 s each on 4 vCPUs, summing to 84 s.", "Its runs, timed or not, include those on the perfect crystal, and the semilocal search for the defect's structures."]}}